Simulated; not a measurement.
{"step": "C2H6* → C2H5* + H*", "face": "TiSi(210)", "about": "Part of a network of reactions for the thermal atomic layer deposition of TiSi on itself. The slab was cut from the crystal at rev-vdW-DF2's lattice (a = 6.520, b = 3.632, c = 4.994 Å), and is 8.2 Å thick, with its lowest 56% of atoms held and Si outermost. In rev-vdW-DF2 it had the lowest surface energy of 38 endings of 9 low-index faces that aren't polar, each in its smallest cell, at chemical potentials midway between those of the film's equilibria with its two neighbouring solids. In rev-vdW-DF2's tests of this slab with Cl, CO and an adatom, a finer k-mesh than the energies' moved an energy of adsorption by up to 0.005 eV (0.3%), a wider cell (where the site was the same) by 0.006 eV (0.4%), and more held layers by 0.03 eV (1.6%), where the percentages are of those energies' mean size.", "method": "Plane-wave PAW DFT in our DFT code. rev-vdW-DF2 made the structures and vibrations, from starts that learned potentials proposed, and r²SCAN+rVV10, optB88-vdW and RPBE are single points on those structures. optB88-vdW is close kin to rev-vdW-DF2, so their agreement shows little, and RPBE has no dispersion, so it binds large fragments too weakly. A star marks what is adsorbed. Each fragment is alone in its cell on a clean face, where a film that grows is crowded and rough. Energies are electronic, with no zero-point energy unless they say so. The slab is Ti32Si32, with its lowest 36 atoms held, in a cell of 0.97 nm² by 25 Å, with a dipole correction. Its k-mesh is 2×2 shifted for structures and 3×3 shifted for energies, which are extrapolated from a Gaussian smearing of 0.2 eV. Each energy had a search for lower electronic states. rev-vdW-DF2's also tested for a magnet, and the other methods have spin only where it found one. Wavenumbers are with the slab held still, so by the reduced mass the stretch of a bond to one of its atoms is too low, by up to about half where that atom is much the lighter. Reactants and products are each at their lowest found, and apart, from runs that aren't among those timed here. Free molecules and solids were relaxed in rev-vdW-DF2 too, in cells and meshes of their own, and each method has one cutoff for them and the slab. Atoms count as bonded within 1.22 times the sum of their covalent radii plus 0.1 Å, and hollows of different stacking aren't told apart.", "search": "The learned potential PET-MAD began 18 scans and 40 guesses with the bonds half made, and refined the lowest, which it also tried at 24 other places. Another learned potential climbed from 32 copies of the lowest tops. DFT tried 4 of the lowest paths, and a lower one may exist. Moves between sites and conformers are taken to be faster than the step. One calculator jumped between all these structures, which is the likely cause of any warning on its trajectory's energy.", "known_errors": ["Against 15 barriers of small molecules on Ru, Rh, Ir and NiAl, derived from measurements (three are those of functionals that match molecular beams, one of them RPBE), the mean absolute error was 0.41 eV (46% of the mean size) in rev-vdW-DF2, 0.50 (55%) in r²SCAN+rVV10, 0.35 (39%) in optB88-vdW and 0.16 (18%) in RPBE. On average rev-vdW-DF2 put the 7 from the gas 0.56 eV (77%) too low, the 5 splittings on the surface 0.29 eV (31%) too low and the 3 recombinations 0.28 eV (22%) too high. In rev-vdW-DF2, 29 differences between them of over 0.2 eV (0.87 on average) were 58% off, and 86% had the right sign. So rev-vdW-DF2 missed our pass mark (0.2 eV and 25%, with differences under 50% off and 85% right in sign). RPBE met it. Trends between faces are barely tested. No measured case had a halogen, a precursor or a large ligand, or was on Mo or a silicide.", "A random 162 steps were searched again on PET-MAD alone, about three times as hard and from another seed. In rev-vdW-DF2 its top was over 0.1 eV lower (about 14% of a typical barrier) in 24, and that much higher in 11. Only 10 of the lower ones were converged saddles that lead to the products, and those were at most 0.5 eV lower.", "As a test of the program alone, VASP made r²SCAN+rVV10 single points on the same structures for 1099 steps of smaller fragments without spin. Its barriers differed from our DFT code's by a mean 0.004 eV (0.6% of their mean size), and by at most 0.03."], "outcome": "The top is a saddle that was converged on DFT's forces, with a negative curvature along its mode. DFT relaxations from its two sides gave the structures before and after it. Those could stop at 0.05 eV/Å, so either may be a shelf and no true minimum.", "top_above_the_reactants_eV": {"rev-vdW-DF2": 1.09, "r²SCAN+rVV10": 1.17, "optB88-vdW": 1.14, "RPBE": 1.34, "range": "0.25 eV, 21% of their mean size (0.08 eV without RPBE)"}, "top_above_the_free_molecule_eV": {"rev-vdW-DF2": 0.73, "r²SCAN+rVV10": 0.76, "optB88-vdW": 0.75, "RPBE": 1.46, "range": "0.73 eV, 79% of their mean size (0.03 eV without RPBE)", "signs": "agree"}, "reaction_energy_eV": {"rev-vdW-DF2": 0.46, "r²SCAN+rVV10": 0.49, "optB88-vdW": 0.51, "RPBE": 0.73, "range": "0.27 eV, 49% of their mean size (0.05 eV without RPBE)", "signs": "agree"}, "rates": {"about": "By transition-state theory, at kT/h over the highest in free energy of the top and the two sides, with no tunnelling, diffusion or count of equivalent paths. Where two fragments meet, a constant is per site, and is to be multiplied by both coverages. The adsorbate's atoms vibrate harmonically on a rigid slab, with imaginary modes and those under 50 cm⁻¹ raised to that, which understates the entropy of what is loosely bound.", "°C": [200, 300, 400], "forward": {"rev-vdW-DF2_zero_point_change_to_the_top_eV": -0.18, "rev-vdW-DF2_prefactor_over_the_top_at_300_°C_per_s": "7.1e+11", "log10_rate_constant_per_s": {"rev-vdW-DF2": [2.1, 3.9, 5.1], "r²SCAN+rVV10": [1.3, 3.2, 4.5], "optB88-vdW": [1.6, 3.4, 4.7], "RPBE": [-0.5, 1.7, 3.2], "range": [2.6, 2.2, 1.9], "range_without_RPBE": [0.8, 0.7, 0.6]}}, "backward": {"rev-vdW-DF2_zero_point_change_to_the_top_eV": -0.06, "rev-vdW-DF2_prefactor_over_the_top_at_300_°C_per_s": "1.2e+13", "log10_rate_constant_per_s": {"rev-vdW-DF2": [6.9, 8.0, 8.8], "r²SCAN+rVV10": [6.4, 7.7, 8.5], "optB88-vdW": [6.9, 8.0, 8.8], "RPBE": [7.1, 8.2, 9.0], "range": [0.7, 0.5, 0.5], "range_without_RPBE": [0.5, 0.3, 0.3]}}, "from_the_gas": {"about": "Of an ideal gas that is trapped at every collision, and then either leaves or takes this step, on 15 sites a nm².", "collisions_per_site_and_s_at_10_Pa": [15000.0, 13000.0, 12000.0], "log10_chance_per_collision": {"rev-vdW-DF2": [-9.3, -8.1, -7.2], "r²SCAN+rVV10": [-9.7, -8.4, -7.5], "optB88-vdW": [-9.5, -8.3, -7.3], "RPBE": [-17.1, -14.5, -12.7], "range": [7.8, 6.4, 5.5], "range_without_RPBE": [0.4, 0.3, 0.3]}}}, "in_rev-vdW-DF2": {"apart": {"C2H6*": "no bond to the slab", "C2H5*": "C to 1 Si and 1 Ti; H to 1 Ti", "H*": "H to 1 Si and 2 Ti"}, "along_the_path": {"before": {"eV_against_the_top_on_the_structures_mesh": -1.1, "parting_C5–H8_Å": 1.12, "bonded": "no bond to the slab"}, "top": {"eV_against_the_top_on_the_structures_mesh": 0.0, "parting_C5–H8_Å": 1.74, "bonded": "C to 1 Ti; H to 2 Ti"}, "after": {"eV_against_the_top_on_the_structures_mesh": -0.16, "parting_C5–H8_Å": 2.37, "bonded": "C to 1 Ti; H to 1 Si and 2 Ti"}}, "at_the_top": {"bonds_to_the_slab_Å": {"C5–Ti(s)": [2.23], "H8–Ti(s)": [1.81, 2.14]}, "own_bonds_Å": {"C1–H2": 1.1, "C1–H3": 1.1, "C1–H4": 1.1, "C1–C5": 1.51, "C5–H6": 1.12, "C5–H7": 1.1}, "bader_charge_e": -0.58, "bader_charges_e": {"C1": 0.03, "H2": -0.0, "H3": -0.01, "H4": -0.01, "C5": -0.28, "H6": -0.02, "H7": 0.01, "H8": -0.3}, "work_function_eV": {"clean": 4.59, "with_it": 4.36}, "d_band_centre_of_the_bonded_atoms_when_clean_eV": 1.05, "largest_move_of_a_slab_atom_Å": 0.23, "wavenumbers_cm-1": "847i 86 91 166 205 237 328 594 656 844 947 1001 1112 1178 1349 1360 1422 1428 1476 2734 2903 2950 2978 3007", "structure_Å": "C1 0.00 0.00 2.63; H2 -0.05 0.11 3.73; H3 0.97 0.40 2.28; H4 0.00 -1.08 2.42; C5 -1.17 0.68 1.95; H6 -1.10 1.80 1.98; H7 -2.12 0.41 2.42; H8 -1.68 -0.26 0.58; Ti(s) -1.15 1.29 -0.20; Ti(s) -3.11 -1.04 -0.81"}}, "notes": ["In RPBE the reactant lies above the free molecule at this structure, so that method's rates here mean little.", "No barrier was sought between the gas and its adsorbed state."], "run_times": ["a search for a fragment's poses with the learned potential PET-MAD (72 atoms): 202 s on 16 vCPUs (AMD EPYC).", "a search for a step's saddles with the learned potential PET-MAD (72 atoms): 800 s on 16 vCPUs (Intel Xeon).", "rev-vdW-DF2 search for a saddle and its ends in our DFT code, with the learned potential PET-MAD choosing the steps, 2 runs (72 atoms): 413 to 1,187 s each on 16 vCPUs (Intel Xeon).", "rev-vdW-DF2 relaxation of a slab in our DFT code (64 atoms): 52 s on 16 vCPUs (Intel Xeon).", "rev-vdW-DF2 single point on a slab in our DFT code, with a search for lower electronic states, 3 runs (64 to 72 atoms): 60 to 227 s each on 16 vCPUs (AMD EPYC, Intel Xeon).", "r²SCAN+rVV10 single point on a slab in our DFT code, with a search for lower electronic states, 2 runs (64 to 72 atoms): 73 to 346 s each on 16 vCPUs (AMD EPYC, Intel Xeon).", "optB88-vdW single point on a slab in our DFT code, with a search for lower electronic states, 2 runs (64 to 72 atoms): 41 to 72 s each on 16 vCPUs (AMD EPYC, Intel Xeon).", "RPBE single point on a slab in our DFT code, with a search for lower electronic states, 2 runs (64 to 72 atoms): 32 to 67 s each on 16 vCPUs (Intel Xeon).", "searches for saddles and their ends with a learned potential, and not DFT (72 atoms): 19 s on one shared H100.", "rev-vdW-DF2 force constants of an adsorbate by finite differences in our DFT code, 2 runs (72 atoms): 340 to 365 s each on 16 vCPUs (Intel Xeon)."]}